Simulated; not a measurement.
{"formula": "CsBa2SnS4Cl", "space_group": "P2_1/c", "property": "relaxed structure and ground state", "method": {"name": "r²SCAN+rVV10", "program": "dft", "spin_orbit_shift_from": {"band gap": "r²SCAN+rVV10+SOC", "formation energy": "r²SCAN+rVV10+SOC"}, "in_general": "The crystal is relaxed with density functional theory in a plane-wave PAW code, using r²SCAN+rVV10, with spin. That is r²SCAN, a meta-GGA functional, with the nonlocal rVV10 term for dispersion forces. DFT starts from a learned potential's guess (PET-MAD or PET-OMat) where that lies near the starting structure, and from the starting structure too where the guess goes far. A few collinear magnetic orders are tried wherever a moment survives, and the relaxation keeps the starting symmetry unless such an order lowers it. All this is at 0 K, for perfectly ordered crystals, without zero-point energy, spin–orbit coupling or a Hubbard U."}, "values": {"volume_Å3_per_atom": 30.68, "density_g_per_cm3": 4.15, "formation_energy_eV_per_atom": -1.866, "cohesive_energy_eV_per_atom": 4.35, "band_gap_eV": 3.14, "least_direct_gap_eV": 3.15, "formation_energy_with_spin_orbit_eV_per_atom": -1.865, "band_gap_with_spin_orbit_eV": 3.11, "magnetic_order": "none"}, "structure": {"cell": {"a": 9.986, "b": 8.824, "c": 12.534, "beta": 90.74}, "sites": [["Cs", "4e", 0.0214, 0.0844, 0.328], ["Ba", "4e", 0.2473, 0.6032, 0.4769], ["Ba", "4e", 0.4798, 0.0936, 0.3219], ["Sn", "4e", 0.2576, 0.1883, 0.5995], ["S", "4e", 0.06, 0.1746, 0.0582], ["S", "4e", 0.2809, 0.1279, 0.7852], ["S", "4e", 0.2828, 0.5387, 0.9991], ["S", "4e", 0.4466, 0.1585, 0.0619], ["Cl", "4e", 0.2832, 0.6713, 0.7262]], "relaxed_in": "r²SCAN+rVV10", "starting_structure": "a measured one from the Crystallography Open Database", "before_relaxation": {"space_group": "P2_1/c", "cell": {"a": 9.946, "b": 8.793, "c": 12.532, "beta": 90.75}, "sites": [["Cs", "4e", 0.0214, 0.0842, 0.3283], ["Ba", "4e", 0.2477, 0.602, 0.4766], ["Ba", "4e", 0.4796, 0.0921, 0.3224], ["Sn", "4e", 0.2576, 0.1886, 0.5996], ["S", "4e", 0.0596, 0.1749, 0.0592], ["S", "4e", 0.2813, 0.1278, 0.7847], ["S", "4e", 0.2826, 0.5386, 0.9997], ["S", "4e", 0.4465, 0.1598, 0.0626], ["Cl", "4e", 0.2836, 0.6718, 0.726]]}}, "measured": ["Measured at 153 K: a = 9.946 Å, b = 8.793 Å, c = 12.532 Å and β = 90.75° (Li et al., Journal of Solid State Chemistry, 2015; COD 1561913). The relaxed volume is 0.8% larger. In the measured cell, the relaxed fractional coordinates put every atom within 0.02 Å of its measured place."], "notes_on_the_results": {"notes": ["Relaxed CsBa₂SnS₄Cl: space group P2_1/c, 36 atoms in the primitive cell, 30.68 Å³ per atom, 4.15 g/cm³", "Neighbours: Cs has 7 S at 3.50 to 3.97 Å, 2 Cl at 3.69 and 3.78 Å and 1 Sn at 3.80 Å. Ba1 has 6 S at 3.14 to 3.26 Å and 2 Cl at 3.20 and 3.74 Å. Ba2 has 6 S at 3.19 to 3.74 Å, 2 Cl at 3.21 and 3.27 Å and 1 Sn at 3.74 Å [1 more S at 4.17 Å]. Sn has 4 S (2 at 2.37, 1 at 2.38 and 1 at 2.40 Å) [SnS₄ tetrahedron, angles 105 to 114°]. S1 has 1 Sn at 2.37 Å, 2 Ba at 3.16 and 3.26 Å and 3 Cs (1 at 3.50, 1 at 3.60 and 1 at 3.97 Å). S2 and S3 have 1 Sn at 2.38 to 2.40 Å, 3 Ba at 3.17 to 3.38 Å and 2 Cs at 3.53 to 3.81 Å. S4 has 1 Sn at 2.37 Å and 4 Ba (3 at 3.14 to 3.32 and 1 at 3.74 Å). Cl has 4 Ba (3 at 3.20 to 3.27 and 1 at 3.74 Å) and 2 Cs at 3.69 and 3.78 Å.", "Formation energy: −1.866 eV per atom, from bcc Cs (space group Im-3m), bcc Ba (space group Im-3m), grey Sn (space group Fd-3m), orthorhombic S₈ (space group Fddd) and Cl₂ molecules.", "Magnetism: no moments survive from a start with parallel spins.", "Band gap (r²SCAN+rVV10): 3.14 eV, indirect, from Γ to a point near k = (0.01, 0.44, 0.07). The least direct gap is 3.15 eV, at Γ. Here k is in the reciprocal axes of the conventional cell.", "Band gap in r²SCAN+rVV10, with spin–orbit coupling: 3.11 eV, against 3.14 eV without it. With it the least direct gap is 3.12 eV.", "In r²SCAN+rVV10 the coupling raises the formation energy by 0.001 eV per atom, to −1.865."]}, "run_times": {"this_calculation": ["The learned potential PET-MAD, first guess at the structure, which DFT may not use (36 atoms): 11 s on 4 vCPUs (Intel Xeon).", "r²SCAN+rVV10 single point, 3 runs (36 atoms): from 8 s (8 k-points) to 19 s (12 k-points, spin-polarised) on 16 vCPUs (AMD EPYC), summing to 39 s.", "r²SCAN+rVV10 relaxation (36 atoms, 12 k-points, 5 steps): 15 s on 16 vCPUs (AMD EPYC).", "r²SCAN+rVV10 single point with band energies, 4 runs (36 atoms, 12 k-points): from 23 s (bands at 29 k-points) to 39 s (bands at 55 k-points) on 16 vCPUs (AMD EPYC), summing to 1.9 min.", "r²SCAN+rVV10+SOC single point with band energies (36 atoms, 8 k-points, bands at 12 k-points): 34 s on 16 vCPUs (AMD EPYC).", "Together these used 55 vCPU-minutes."]}}